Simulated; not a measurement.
{"formula": "Ta6FeIn", "space_group": "Pm-3", "property": "plasma frequency and Fermi velocity", "method": {"name": "r²SCAN", "program": "The DFT code and BoltzTraP2 26.3.1", "known_error": "In our tests on 28 metals, its plasma frequencies missed the measured ones by 13% in the median and were mostly too high, most of all in the magnets Fe and FeSn, at 1.7 and 2.6 times the measured."}, "notes": ["BoltzTraP2 interpolated the bands from 741 irreducible k-points. The sums over the Fermi surface are at 300 K, without spin–orbit coupling. The plasma frequency is Drude's, unscreened. All electrons are taken to have one mean free path λ, which isn't calculated. Correlations that make electrons heavier are left out.", "These are the figures of the magnetic order that is given, and can change much with that order.", "The remaining notes are on the crystal's structure and ground state.", "r²SCAN puts the magnetic metals Cr, Fe and Co too low in energy beside many of their compounds, so one that has been made can seem unstable, most of all where that element is among its competing phases.", "r²SCAN can give a metal moments that are too large, or that the real one lacks, and can choose the wrong order."], "values": {"plasma_frequency_eV": 3.16, "rms_fermi_velocity_1e5_m_per_s": 2.69, "resistivity_times_mean_free_path_1e-16_ohm_m2": 14.6}, "structure": {"cell": {"a": 5.199}, "sites": [["Ta", "6f", 0.2434, 0, 0.5], ["Fe", "1a", 0, 0, 0], ["In", "1b", 0.5, 0.5, 0.5]], "relaxed_in": "r²SCAN", "starting_structure": "a guess, made by putting other elements into a structure that a learned potential had relaxed, and scaling its cell"}, "ground_state": {"method": "r²SCAN", "program": "dft", "energy_above_hull_meV_per_atom": 96, "magnetic_order": "antiferromagnetic"}, "notes_on_the_results": {"notes": ["On their own k-mesh, these sums have 0.93 states per eV and atom at the Fermi level."]}, "run_times": {"this_property": ["r²SCAN single point with band energies, 10 runs (16 atoms, 7×7×7 k-mesh, spin-polarised): from 16 s (bands at 24 k-points) to 70 s (bands at 320 k-points) on 16 vCPUs (AMD EPYC), summing to 7.9 min.", "BoltzTraP2, band interpolation and Boltzmann transport, 5 runs (16 atoms, 20 bands): from 7 s (24 irreducible k-points) to 17 s (741 irreducible k-points) on 4 vCPUs (AMD EPYC), summing to 50 s.", "Together these used 2.2 vCPU-hours."]}}